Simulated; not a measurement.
{"formula": "CaScTiIr2", "space_group": "I-4m2", "property": "Bader charges", "method": {"name": "r²SCAN, with Bader's analysis of the density", "program": "our DFT code", "known_error": "In our tests on over 100 crystals, our DFT code's and VASP's mean charges of an element differed by 0.01 e in the median, and by about 0.3 e at most, in perchlorates, where our DFT code's match a calculation with all the electrons."}, "notes": ["A Bader charge is not an oxidation state: in a salt it's usually smaller, and in an alloy it also counts how the atoms share the space.", "Our own script averages the atoms' charges, and gives any maximum of the density on a bond between two like atoms of a non-metal or metalloid to those atoms.", "Electrons between the atoms, as in an electride, count as an atom's unless the density has a maximum there.", "The values leave out spin–orbit coupling."], "values": {"mean_charges_e": {"Ca": 1.41, "Sc": 1.48, "Ti": 1.32, "Ir": -2.1}, "mean_basin_volumes_Å3": {"Ca": 14.1, "Sc": 10.9, "Ti": 11.9, "Ir": 32.4}}, "structure": {"cell": {"a": 4.27, "c": 11.17}, "sites": [["Ca", "2a", 0, 0, 0], ["Sc", "2c", 0, 0.5, 0.25], ["Ti", "2d", 0, 0.5, 0.75], ["Ir", "4e", 0, 0, 0.3848]], "relaxed_in": "r²SCAN", "starting_structure": "a calculated one from the Alexandria database"}, "ground_state": {"method": "r²SCAN", "program": "our DFT code", "energy_above_hull_meV_per_atom": 79, "magnetic_order": "none"}, "run_times": {"this_property": ["Our DFT code, r²SCAN single point with Bader charges (5 atoms, 864 k-points): 25 s on 4 vCPUs (Intel Xeon)."]}}